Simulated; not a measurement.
{"formula": "Li7NbO6", "space_group": "R3", "property": "point defect", "of": {"defect": "Li vacancy", "site": ["Li", "9b", 0.0151, 0.7278, 0.5645]}, "method": {"name": "HSE06 supercell at one k-point, with the atoms held where r²SCAN left them after a search in PBEsol, and corrected for its size", "program": "VASP 6.6.1, with our DFT code for the band gap and the permittivities, and pydefect 0.10.1 for the correction", "known_error": "This sort of defect wasn't checked systematically, but donors' levels deeper than 0.1 eV were 0.3 eV from measured ones on average, and anion vacancies' 0.5 eV; it binds localised holes less deeply than our study in r²SCAN, by up to 2 eV in the widest gaps."}, "notes": ["Only the nearest neighbours are listed, so longer bonds may be left out.", "In such a compound of Nb, HSE06's gap may be too wide as well as too narrow, and the levels' depths err with it.", "The remaining notes are on the crystal's structure and ground state.", "In a wide-gap oxide of Ti, V, Nb, Ta, Mo or W, the gap in r²SCAN is typically 0 to 15% below the measured edge of absorption, by our tests."], "caution": "Some of these results are doubtful; see the notes after them.", "structure": {"cell": {"a": 5.516, "c": 14.576}, "sites": [["Li", "3a", 0, 0, 0], ["Li", "9b", 0.0065, 0.3886, 0.4619], ["Li", "9b", 0.0151, 0.7278, 0.5645], ["Nb", "3a", 0, 0, 0.3477], ["O", "9b", 0.0486, 0.6771, 0.095], ["O", "9b", 0.0549, 0.3531, 0.932]], "relaxed_in": "r²SCAN", "starting_structure": "a calculated one from the Materials Project"}, "values": {"host_band_gap_eV": 5.36, "stable_charges": [0, -1], "further_charges_may_be_stable": true, "transition_levels": [{"charges": "0/-1", "above_valence_band_eV": 0.82, "below_conduction_band_eV": 4.54}]}, "ground_state": {"method": "r²SCAN", "program": "our DFT code", "energy_above_hull_meV_per_atom": 39, "magnetic_order": "none"}, "notes_on_the_results": {"notes": ["The perfect crystal gains by a distortion that a defect or a carrier set off in another calculation, so it is probably unstable at 0 K, and these numbers are for the undistorted form.", "Charges from +1 to −1 were calculated, in a supercell of 84 atoms whose images lie 9.7 Å apart. There, at one mean-value k-point, away from Γ, VASP relaxed 13 defect structures with PBEsol, and then, with r²SCAN, the best at each charge that the defect held. A relaxation stops, often at its first step in the second functional, once it is predicted to gain under 4 meV more in the first or 8 meV in the second, and that gain is counted. One that runs out of steps may have up to 50 meV left. The size correction (after Kumagai and Oba) uses a static permittivity of 12.5 to 15.8 by axis. Of three sites it is on the one that is lowest at a charge of −1, by 0.17 and 0.18 eV in PBEsol. Its other charges were started only there, and on another site its levels may differ.", "VASP then ran HSE06 on two of the defect's structures and on the perfect cell, with the atoms held. Those are the states that were stable in r²SCAN or might become so, and the hybrid hasn't tested any other charge. The valence-band top is the perfect cell's highest level, moved by r²SCAN's step from its k-point to the true top, and the gap of 5.4 eV is HSE06's by our DFT code.", "As the Fermi level rises through the gap, the defect's charge goes from 0 to −1. (0/−1) lies 0.82 eV above the valence-band top and 4.54 eV below the conduction-band bottom. No positive state was found to be stable in the gap (but no starting structure put a second hole into the first one's distortion).", "Counting from the valence-band top, the study from r²SCAN's energies, in the same gap, has (0/−1) at 1.39 eV. That study's energy at a charge of 0 isn't plain r²SCAN's, whose self-interaction tends to spread a carrier. The trapped hole's energy is taken from its orbital, as calculated in the same structure without that carrier.", "At a charge of −1, one Li atom nearby moves 1.8 Å, to lie between two empty sites, and then has 3 O at 1.89 to 2.01 Å. At a charge of 0, with one unpaired electron and 89% of the atoms' spin on two O, one Li atom nearby moves 1.8 Å, to lie between two empty sites, and then has 3 O at 1.89 to 2.01 Å.", "With self-interaction taken out, the study in r²SCAN traps a hole 1.39 eV from the valence-band top, at a charge of 0. Methods can differ by half an eV or more on such a carrier, even on one structure."]}, "run_times": {"this_property": ["Our DFT code, r²SCAN single point (14 atoms, 4×4×4 k-mesh): 5 s on 4 vCPUs (Intel Xeon Platinum 8124M).", "Our DFT code, HSE06 single point with band energies (14 atoms, 50 k-points, bands at 4 k-points): 50 s on 16 vCPUs (Intel Xeon).", "Our DFT code, r²SCAN single point with band energies (14 atoms, 196 k-points, bands at 4 k-points): 6 s on 4 vCPUs (AMD EPYC 9R45).", "Our DFT code, r²SCAN DFPT Γ-point phonons, permittivity and Born charges with their ground state (14 atoms, 4×4×4 k-mesh, further k-points of its own for the field's response): 20 s on 16 vCPUs (AMD EPYC).", "pydefect, finite-size charge corrections, 22 runs: 2 to 4 s each on 4 vCPUs, summing to 56 s.", "Its runs, timed or not, include those on the perfect crystal, and the semilocal search for the defect's structures."]}}